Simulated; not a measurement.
{"formula": "LaInO3", "space_group": "R-3c", "property": "elastic stiffness", "method": {"name": "r²SCAN, from the stresses under small strains with the atoms relaxed, at 0 K", "program": "dft", "known_error": "In our tests of r²SCAN on semiconductors and insulators without moments, the bulk modulus was typically 6% from the measured one (167 crystals), and the shear modulus 4%, mostly too high (57)."}, "notes": ["The remaining notes are on the crystal's structure and ground state.", "The gap in r²SCAN is typically 20 to 30% too narrow, by our tests."], "caution": "Some of these results are doubtful; see the notes after them.", "structure": {"cell": {"a": 5.891, "c": 14.05}, "sites": [["La", "6a", 0, 0, 0.25], ["In", "6b", 0, 0, 0], ["O", "18e", 0.3977, 0, 0.25]], "relaxed_in": "r²SCAN", "starting_structure": "a guess, made by putting other elements into a known structure and scaling its cell"}, "values": {"bulk_modulus_GPa": null, "shear_modulus_GPa": null, "young_modulus_GPa": null, "poisson_ratio": null, "elastically_stable": null, "elastic_constants_GPa": null, "density_g_per_cm3": 7.12}, "ground_state": {"method": "r²SCAN", "program": "dft", "energy_above_hull_meV_per_atom": 40, "magnetic_order": "none"}, "notes_on_the_results": {"notes": ["A strain of about 1% moves atoms by up to 0.38 Å, and that cell ends about 6 meV per atom below the relaxed crystal. So the crystal is unstable, or only a small barrier keeps it from a lower structure, and there are no reliable elastic constants. Atoms of the site O move furthest, one of them roughly along [11−1], under the strain ε₁ = −0.3%, ε₂ = −0.8%, ε₆ = −0.9% (x along a and y in the plane of a and b).", "A linear fit to the stresses all the same gives, in GPa, C₁₁ = 157, C₁₂ = 163, C₁₃ = 127, C₃₃ = 206, C₄₄ = 60.5, C₁₄ = −4.2 (atoms relaxed under strains of about 1%, x along a and y in the plane of a and b). By those the crystal would be mechanically unstable, but such a fit can't show that it is. These numbers may be far off, and don't count as results.", "That fit includes the lower structure's stress, so its numbers aren't this crystal's.", "The remaining notes are on the crystal's structure and ground state.", "The crystal lies 40 meV per atom above another structure of this formula, a measured one (COD 2013696) in space group Pnma."]}, "run_times": {"this_property": ["r²SCAN relaxation in a fixed cell for the elastic constants, 4 runs (10 atoms, 5×5×5 k-mesh): from 9 s (4 steps) to 13 s (6 steps) on 16 vCPUs (AMD EPYC), summing to 45 s."]}}